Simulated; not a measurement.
{"material": "Ni(111) on MoO₂(100) (tugarinovite structure)", "family": "metal films on ceramics with which they would react", "design": {"metal": "Ni(111)", "substrate": "MoO2(100)"}, "interface": "Ni(111) on MoO₂(100) (tugarinovite structure)", "metal_structure": "fcc", "model": "A clean film on a clean face, at 0 K. It is strained to a common cell with at least six of its atoms to a layer, and never to a smaller one or a multiple of that, even where the two lattices match, so it usually meets the face at many different sites. The work of adhesion is the work to part them, or twice the metal's surface energy if that is less. The contact angle follows from it by the Young–Dupré equation.", "method": "r²SCAN+rVV10 with PAW at 450 eV, in the DFT code. The learned potential PET-MAD searched for the face's reconstruction and the film's placing, and DFT relaxed the lowest that it found, with the ceramic's lower half held and the film's outer layers rigid. There is no dipole correction. Each material's crystal and surface energy, and an insulator's band edges, were calculated once beforehand, and aren't among this design's timed runs.", "check_against_measurements": {"summary": "This method failed its check. On 45 pairs that would react, changes in the work of adhesion were 1.3 J/m² from those of liquid drops, mostly read at second hand, where 0.45 was allowed and predicting none gives 0.94. Under half of the large changes had the right sign. The drops' works were divided by 0.78, for temperature. A real drop lies on the products of its reaction, while this film lies on the unreacted crystal. The angle was not scored, and the height and any barrier are unchecked.", "properties": {}}, "known_limit": "There is no Hubbard U, and no spin unless the metal is a magnet, so the oxide's metal ions at the cut face may be poorly described.", "warnings": ["The pair was screened for reactions by a potential with no spin, which can miss this metal's."], "work_of_adhesion_J_per_m2": 1.94, "work_to_part_J_per_m2": 1.94, "work_to_part_before_sides_relax_J_per_m2": 2.51, "work_to_part_by_PET_MAD_J_per_m2": 1.6, "given_back_as_sides_relax_J_per_m2": {"film": 0.09, "ceramic": 0.48}, "contact_angle_degrees": 103, "metal_surface_energy_J_per_m2": 2.47, "ceramic_surface_energy_mean_of_both_faces_J_per_m2": 1.7, "first_layer_above_highest_ceramic_atom_angstrom": 1.66, "first_layer_to_nearest_ceramic_atom": {"Ni–O": {"least_angstrom": 1.88, "mean_angstrom": 2.31, "film_atoms": 16, "film_atoms_near_the_least": 10, "near_means_within_angstrom": 0.35}, "Ni–Mo": {"least_angstrom": 2.56, "mean_angstrom": 2.83, "film_atoms": 16, "film_atoms_near_the_least": 14, "near_means_within_angstrom": 0.35}}, "in_the_top_angstrom_of_a_cell_of_the_bare_face": "2 O and 2 Mo", "area_angstrom2": 82.1, "film_principal_strains": [-0.0063, -0.0079], "angle_as_laid_between_film_shortest_in_plane_bond_and_face_shortest_repeat_degrees": 0.0, "k_mesh": [5, 2, 1], "crystals": ["MoO₂ is indexed in P21/c, with a = 5.522 Å, b = 4.864 Å, c = 5.625 Å, β = 120.2°, as DFT relaxed it. It started from the Materials Project's entry mp-559140, which PET-MAD relaxed first."], "structure_relaxed_by_PET_MAD": {"cell_angstrom": [[4.864, 0.0, 0.0], [0.0, 16.876, 0.0], [0.0, 0.0, 27.104]], "elements": ["O", "O", "O", "O", "O", "O", "Mo", "Mo", "Mo", "Mo", "Mo", "Mo", "O", "O", "O", "O", "O", "O", "O", "O", "O", "O", "O", "O", "Mo", "Mo", "Mo", "Mo", "Mo", "Mo", "O", "O", "O", "O", "O", "O", "O", "O", "O", "O", "O", "O", "Mo", "Mo", "Mo", "Mo", "Mo", "Mo", "O", "O", "O", "O", "O", "O", "O", "O", "O", "O", "O", "O", "Mo", "Mo", "Mo", "Mo", "Mo", "Mo", "O", "O", "O", "O", "O", "O", "Ni", "Ni", "Ni", "Ni", "Ni", "Ni", "Ni", "Ni", "Ni", "Ni", "Ni", "Ni", "Ni", "Ni", "Ni", "Ni", "Ni", "Ni", "Ni", "Ni", "Ni", "Ni", "Ni", "Ni", "Ni", "Ni", "Ni", "Ni", "Ni", "Ni", "Ni", "Ni", "Ni", "Ni", "Ni", "Ni", "Ni", "Ni", "Ni", "Ni", "Ni", "Ni", "Ni", "Ni", "Ni", "Ni", "Ni", "Ni", "Ni", "Ni", "Ni", "Ni", "Ni", "Ni", "Ni", "Ni", "Ni", "Ni", "Ni", "Ni", "Ni", "Ni", "Ni", "Ni"], "positions_angstrom": [[1.348, 2.103, 5.5], [1.348, 7.728, 5.5], [1.348, 13.353, 5.5], [1.083, 4.915, 5.5], [1.083, 10.54, 5.5], [1.083, 16.166, 5.5], [2.281, 3.724, 6.249], [2.281, 9.349, 6.249], [2.281, 14.974, 6.249], [0.151, 0.911, 6.249], [0.151, 6.536, 6.249], [0.151, 12.161, 6.249], [3.79, 2.448, 6.699], [3.79, 8.073, 6.699], [3.79, 13.698, 6.699], [3.506, 5.261, 6.699], [3.506, 10.886, 6.699], [3.506, 16.511, 6.699], [1.37, 3.286, 7.858], [1.37, 8.911, 7.858], [1.37, 14.536, 7.858], [1.062, 0.473, 7.859], [1.062, 6.098, 7.859], [1.062, 11.724, 7.859], [2.506, 4.856, 8.401], [2.506, 10.482, 8.401], [2.506, 16.107, 8.401], [4.79, 2.043, 8.402], [4.79, 7.669, 8.402], [4.79, 13.294, 8.402], [3.911, 3.716, 9.159], [3.911, 9.342, 9.159], [3.911, 14.967, 9.159], [3.384, 0.904, 9.159], [3.384, 6.529, 9.159], [3.384, 12.154, 9.159], [1.477, 4.887, 10.208], [1.482, 10.512, 10.212], [1.48, 16.143, 10.207], [0.946, 2.075, 10.209], [0.947, 7.705, 10.204], [0.951, 13.325, 10.205], [2.389, 0.968, 11.016], [2.39, 6.592, 10.983], [2.405, 12.204, 11.001], [0.024, 3.767, 10.999], [0.04, 9.407, 11.013], [0.039, 15.03, 10.98], [3.809, 5.343, 11.545], [3.829, 10.973, 11.592], [3.819, 16.605, 11.525], [3.462, 2.535, 11.591], [3.471, 8.167, 11.523], [3.481, 13.782, 11.542], [1.346, 0.543, 12.608], [1.397, 6.142, 12.606], [1.411, 11.77, 12.638], [1.017, 3.333, 12.638], [1.079, 8.979, 12.61], [1.028, 14.578, 12.609], [2.401, 2.148, 13.296], [2.46, 7.75, 13.259], [2.443, 13.406, 13.228], [4.85, 4.968, 13.226], [4.891, 10.585, 13.294], [4.832, 16.187, 13.258], [3.755, 0.837, 13.951], [3.88, 6.58, 13.787], [3.923, 12.234, 13.96], [3.371, 3.795, 13.962], [3.534, 9.278, 13.953], [3.413, 15.016, 13.789], [4.95, 4.899, 15.721], [3.7, 19.747, 15.627], [4.839, 9.138, 15.493], [3.672, 6.949, 15.584], [7.287, 4.868, 15.515], [6.106, 19.67, 15.612], [4.865, 13.305, 15.509], [3.588, 11.312, 15.628], [7.252, 9.183, 15.534], [6.107, 7.022, 15.584], [4.899, 17.62, 15.534], [3.616, 15.388, 15.586], [7.202, 13.337, 15.724], [6.047, 11.232, 15.61], [7.312, 17.574, 15.494], [6.045, 15.46, 15.585], [6.12, 5.624, 17.615], [4.876, 20.363, 17.656], [6.049, 9.805, 17.574], [4.861, 7.721, 17.584], [8.517, 5.61, 17.624], [7.296, 20.379, 17.62], [6.025, 14.061, 17.615], [4.848, 11.942, 17.619], [8.497, 9.839, 17.582], [7.307, 7.729, 17.577], [6.095, 18.243, 17.575], [4.838, 16.167, 17.578], [8.491, 14.048, 17.625], [7.268, 11.925, 17.656], [8.511, 18.277, 17.582], [7.284, 16.159, 17.584], [7.288, 6.315, 19.603], [6.072, 4.206, 19.603], [7.288, 10.534, 19.603], [6.072, 8.424, 19.603], [4.856, 6.315, 19.603], [3.64, 4.206, 19.603], [7.288, 14.753, 19.603], [6.072, 12.643, 19.603], [4.856, 10.534, 19.603], [3.64, 8.424, 19.603], [7.288, 18.972, 19.603], [6.072, 16.862, 19.603], [4.856, 14.753, 19.603], [3.64, 12.643, 19.603], [4.856, 18.972, 19.603], [3.64, 16.862, 19.603], [4.856, 4.909, 21.604], [3.64, 19.675, 21.604], [4.856, 9.128, 21.604], [3.64, 7.018, 21.604], [7.288, 4.909, 21.604], [6.072, 19.675, 21.604], [4.856, 13.347, 21.604], [3.64, 11.237, 21.604], [7.288, 9.128, 21.604], [6.072, 7.018, 21.604], [4.856, 17.565, 21.604], [3.64, 15.456, 21.604], [7.288, 13.347, 21.604], [6.072, 11.237, 21.604], [7.288, 17.565, 21.604], [6.072, 15.456, 21.604]]}, "structure_relaxed_by_DFT": {"cell_angstrom": [[4.864, 0.0, 0.0], [0.0, 16.876, 0.0], [0.0, 0.0, 27.104]], "elements": ["O", "O", "O", "O", "O", "O", "Mo", "Mo", "Mo", "Mo", "Mo", "Mo", "O", "O", "O", "O", "O", "O", "O", "O", "O", "O", "O", "O", "Mo", "Mo", "Mo", "Mo", "Mo", "Mo", "O", "O", "O", "O", "O", "O", "O", "O", "O", "O", "O", "O", "Mo", "Mo", "Mo", "Mo", "Mo", "Mo", "O", "O", "O", "O", "O", "O", "O", "O", "O", "O", "O", "O", "Mo", "Mo", "Mo", "Mo", "Mo", "Mo", "O", "O", "O", "O", "O", "O", "Ni", "Ni", "Ni", "Ni", "Ni", "Ni", "Ni", "Ni", "Ni", "Ni", "Ni", "Ni", "Ni", "Ni", "Ni", "Ni", "Ni", "Ni", "Ni", "Ni", "Ni", "Ni", "Ni", "Ni", "Ni", "Ni", "Ni", "Ni", "Ni", "Ni", "Ni", "Ni", "Ni", "Ni", "Ni", "Ni", "Ni", "Ni", "Ni", "Ni", "Ni", "Ni", "Ni", "Ni", "Ni", "Ni", "Ni", "Ni", "Ni", "Ni", "Ni", "Ni", "Ni", "Ni", "Ni", "Ni", "Ni", "Ni", "Ni", "Ni", "Ni", "Ni", "Ni", "Ni"], "positions_angstrom": [[1.348, 2.103, 5.5], [1.348, 7.728, 5.5], [1.348, 13.353, 5.5], [1.083, 4.915, 5.5], [1.083, 10.54, 5.5], [1.083, 16.166, 5.5], [2.281, 3.724, 6.249], [2.281, 9.349, 6.249], [2.281, 14.974, 6.249], [0.151, 0.911, 6.249], [0.151, 6.536, 6.249], [0.151, 12.161, 6.249], [3.79, 2.448, 6.699], [3.79, 8.073, 6.699], [3.79, 13.698, 6.699], [3.506, 5.261, 6.699], [3.506, 10.886, 6.699], [3.506, 16.511, 6.699], [1.37, 3.286, 7.858], [1.37, 8.911, 7.858], [1.37, 14.536, 7.858], [1.062, 0.473, 7.859], [1.062, 6.098, 7.859], [1.062, 11.724, 7.859], [2.506, 4.856, 8.401], [2.506, 10.482, 8.401], [2.506, 16.107, 8.401], [4.79, 2.043, 8.402], [4.79, 7.669, 8.402], [4.79, 13.294, 8.402], [3.911, 3.716, 9.159], [3.911, 9.342, 9.159], [3.911, 14.967, 9.159], [3.384, 0.904, 9.159], [3.384, 6.529, 9.159], [3.384, 12.154, 9.159], [1.484, 4.886, 10.207], [1.495, 10.514, 10.21], [1.492, 16.139, 10.202], [0.936, 2.077, 10.21], [0.938, 7.701, 10.202], [0.947, 13.324, 10.208], [2.384, 0.958, 10.99], [2.387, 6.577, 10.967], [2.402, 12.195, 10.989], [0.027, 3.757, 10.989], [0.046, 9.396, 10.99], [0.042, 15.015, 10.968], [3.805, 5.334, 11.528], [3.821, 10.964, 11.574], [3.814, 16.593, 11.516], [3.472, 2.526, 11.573], [3.479, 8.156, 11.517], [3.489, 13.772, 11.528], [1.331, 0.546, 12.606], [1.371, 6.147, 12.606], [1.386, 11.772, 12.634], [1.044, 3.334, 12.633], [1.096, 8.983, 12.607], [1.058, 14.584, 12.607], [2.418, 2.119, 13.223], [2.474, 7.72, 13.184], [2.445, 13.382, 13.182], [4.848, 4.945, 13.182], [4.875, 10.557, 13.222], [4.818, 16.158, 13.184], [3.754, 0.83, 13.94], [3.86, 6.563, 13.78], [3.927, 12.227, 13.947], [3.366, 3.789, 13.946], [3.535, 9.27, 13.94], [3.432, 15.0, 13.78], [4.944, 4.877, 15.74], [3.675, 19.734, 15.646], [4.851, 9.117, 15.537], [3.67, 6.935, 15.612], [7.282, 4.856, 15.509], [6.085, 19.633, 15.655], [4.866, 13.293, 15.507], [3.61, 11.296, 15.646], [7.278, 9.149, 15.542], [6.107, 6.996, 15.637], [4.87, 17.587, 15.543], [3.615, 15.373, 15.613], [7.204, 13.315, 15.74], [6.064, 11.195, 15.656], [7.297, 17.554, 15.536], [6.042, 15.433, 15.638], [6.105, 5.592, 17.636], [4.868, 20.344, 17.678], [6.059, 9.791, 17.577], [4.859, 7.698, 17.621], [8.512, 5.581, 17.639], [7.294, 20.362, 17.647], [6.042, 14.029, 17.635], [4.854, 11.924, 17.647], [8.499, 9.812, 17.602], [7.296, 7.7, 17.606], [6.088, 18.229, 17.577], [4.852, 16.137, 17.606], [8.5, 14.019, 17.639], [7.28, 11.906, 17.678], [8.512, 18.249, 17.602], [7.288, 16.135, 17.621], [7.29, 6.296, 19.635], [6.074, 4.187, 19.635], [7.29, 10.515, 19.635], [6.074, 8.406, 19.635], [4.858, 6.296, 19.635], [3.642, 4.187, 19.635], [7.29, 14.734, 19.635], [6.074, 12.625, 19.635], [4.858, 10.515, 19.635], [3.642, 8.406, 19.635], [7.29, 18.953, 19.635], [6.074, 16.844, 19.635], [4.858, 14.734, 19.635], [3.642, 12.625, 19.635], [4.858, 18.953, 19.635], [3.642, 16.844, 19.635], [4.858, 4.89, 21.637], [3.642, 19.656, 21.637], [4.858, 9.109, 21.637], [3.642, 7.0, 21.637], [7.29, 4.89, 21.637], [6.074, 19.656, 21.637], [4.858, 13.328, 21.637], [3.642, 11.218, 21.637], [7.29, 9.109, 21.637], [6.074, 7.0, 21.637], [4.858, 17.547, 21.637], [3.642, 15.437, 21.637], [7.29, 13.328, 21.637], [6.074, 11.218, 21.637], [7.29, 17.547, 21.637], [6.074, 15.437, 21.637]]}, "notes_on_the_results": {"warnings": ["By PET-MAD's energies of known phases, these two would react, by 0.04 eV an atom. This is their contact before any new phase has grown."]}, "run_times": ["search of a film's placings with PET-MAD (136 atoms): 163 s on 16 vCPUs (AMD EPYC).", "r²SCAN+rVV10 relaxation of a slab (136 atoms): 1,179 s on 60 vCPUs (AMD EPYC).", "r²SCAN+rVV10 relaxation of a slab, 4 runs (64 to 72 atoms): 91 to 740 s each on 16 vCPUs (Intel Xeon).", "r²SCAN+rVV10 relaxation of a slab (72 atoms): 3,351 s on 16 vCPUs (Intel Xeon)."]}